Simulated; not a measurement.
{"formula": "SnSe", "space_group": "Fmm2", "property": "optical response and colour of a metal", "method": {"name": "r²SCAN+rVV10", "program": "dft", "known_error": "In our tests on 21 metals, its reflectance near 633 nm missed the measured one by 4 percentage points in the median, but by 19 to 28 in copper, TiN and AuAl₂, and in an earlier test by 38 in VN."}, "notes": ["The spectrum is that of independent particles, without local fields or spin–orbit coupling. The free electrons' damping isn't calculated, but taken as 0.1 eV. The transitions between bands are smeared by 0.1 eV, and their lifetimes, which would smooth peaks and dips, are left out.", "A reflectance is a flat surface's at normal incidence, and the colour is that of its mirror reflection in daylight. They and ε are means over polarisations. The film is free-standing and has that mean ε, and the sunlight is AM1.5G. The sphere is far smaller than the wavelength, and a value for a range is a mean over photon energy.", "Local fields would change ε most for light polarised perpendicular to its layers."], "caution": "Some of these results are doubtful; see the notes after them.", "structure": {"cell": {"a": 5.993, "b": 12.745, "c": 6.024}, "sites": [["Sn", "8c", 0, 0.1387, 0], ["Se", "8c", 0, 0.1488, 0.4751]], "relaxed_in": "r²SCAN+rVV10", "starting_structure": "a calculated one from the Alexandria database"}, "values": {"unscreened_plasma_energy_of_free_electrons_eV": null, "polarisation_of_plasmon_and_onset": "none, as they are those of the mean ε", "lowest_plasmon_eV": null, "interband_onset_eV": 0.82, "reflectance_percent": {"450 nm": 57, "550 nm": 51, "633 nm": 51, "650 nm": 51}, "permittivity_at_633_nm": {"ε1": 20, "ε2": 26}, "interband_ε2": {"0.5 eV": 0.0, "0.75 eV": 0.16, "1 eV": 8.8, "1.25 eV": 8.2, "1.5 eV": 10, "2 eV": 26, "3 eV": 19, "5 eV": 5.6}, "colour_CIELAB": {"L*": 77, "a*": 2, "b*": -5, "C*": 5}, "sunlight_absorbed_by_an_opaque_piece_percent": 51, "daylight_through_a_10_nm_film_percent": 17, "width_of_hyperbolic_range_eV": 0.0, "absorption_of_a_small_sphere_in_water_um2_per_um3": {"400 to 700 nm": 7.0, "700 to 1350 nm": 1.8}, "mean_interband_ε2_from_800_to_2500_nm": 5.6}, "ground_state": {"method": "r²SCAN+rVV10", "program": "dft", "energy_above_hull_meV_per_atom": 68, "magnetic_order": "none"}, "notes_on_the_results": {"notes": ["In this method it is a semimetal, whose few free carriers depend on how the Fermi level is smeared. Their plasma energy comes out about 0.9 eV (0.9 along a, 1.1 along b and 0.8 along c), which is too rough to count as a value, and the plasmon gets none either.", "Up to 8 eV, the mean ε₂ of the transitions between bands has a local peak of 27 at 2.6 eV. It first reaches 1 at 0.82 eV.", "At 633 nm, by axis, ε is 18 + 38i along a, 14 + 6.4i along b and 27 + 34i along c. Depending on the polarisation, it reflects 59% along a, 36% along b and 58% along c, a contrast of 24 points by the unrounded values.", "The absorption of a small sphere of it in water has no strong, clear peak between 0.5 and 5 eV, but rises to 101 μm² per μm³ by 5 eV. The sphere's plasmon needs ε₁ near −3.5 and a small ε₂.", "From 2.57 eV to 3.76 eV, ε₁ is negative for one polarisation and positive for another, and that is the widest of several such stretches. But to count as hyperbolic it has to be larger in size than ε₂ in both, and no such range is 0.05 eV wide. Within that stretch it comes nearest at 3.16 eV, where ε is −10 + 15i along a, 13 + 15i along b and −9.5 + 19i along c.", "The remaining notes are on the crystal's structure and ground state.", "The crystal lies 68 meV per atom above another structure of this formula, one from the Materials Project in space group Pnma."]}, "run_times": {"this_property": ["r²SCAN+rVV10 single point with independent-particle optics (4 atoms, 512 k-points, 63 bands, k·p interpolation between the k-points): 52 s on 4 vCPUs (AMD EPYC)."]}}